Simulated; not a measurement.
{"reaction": "La(iPr-fmd)3 → La(iPr-fmd)2 + iPr-fmd", "what": "Loss of iPr-fmd from tris(N,N'-diisopropylformamidinato)lanthanum as a radical, in the gas", "ligands": {"iPr-fmd": "N,N'-diisopropylformamidinato"}, "about": "Each species is calculated as one uncharged molecule in vacuum, in its lowest form found, whatever its form in a real solid, liquid or vapour. Molecules are chosen to fill series, and some have never been made.", "series": ["Loss of iPr-fmd from M(iPr-fmd)3 as a radical, in the gas", "Loss of X from LaX3 as a radical, in the gas"], "method": {"program": "The DFT code, in Gaussian basis sets, with all electrons and scalar relativity (X2C).", "structures": "Shapes, conformers and spins were searched with the learned potential OrbMol-v2. The lowest few of each spin were then relaxed in PBE0-D3(BJ), which also gave the harmonic vibrations. That used x2c-TZVPPall on C and H, and the energies' basis on other atoms.", "energies": "Single points on those structures, each with a search for lower electronic states, in x2c-TZVPPall (quadruple zeta from K on) with added diffuse functions, and with no counterpoise correction. Open shells are unrestricted, and so is a singlet where that lowers it. Each species has the spin that is lowest in ωB97M-V, which is the main method. ωB97M(2) is a double hybrid. Its second-order term can fail badly for a partly filled d shell, above all in the first row.", "thermal_terms": "An ideal gas at 1 bar, of rigid rotors with PBE0-D3(BJ)'s unscaled harmonic vibrations. The entropy of modes under about 100 cm⁻¹ is damped by Grimme's formula. Only one conformer counts, so entropies and free energies of floppy molecules are rough. All the methods share these terms, and the spin–orbit shift.", "charges_and_bond_orders": "Intrinsic charges and spin populations come from the DFT code's own form of intrinsic atomic orbitals, and bond orders are Wiberg–Mayer indices in similar orbitals.", "spin_orbit_coupling": "Its shift is that of self-consistent two-component PBE0, in a triple-zeta basis with spin–orbit core potentials on heavy atoms. A light degenerate radical has its first-order lowering instead, and a free F, Cl or Br atom has its hydride's shift plus that lowering (an atom's from the DFT code's built-in PBE atom)."}, "check_against_measurements": "This reaction counts as unchecked, as the check had too few cases like it. On 30 measured transition metals' bond enthalpies (nearly all to F, Cl or methyl, and none of them to Zr or Hf), ωB97M-V is off by a mean of 18 kJ/mol (4.8%), and passes the marks that were set beforehand.", "check_of_the_search": "Of 139 random reactions that were searched again, with 2.5 times the effort and other random starts, 0 of 263 species and 2 of 32 saddles came out over 4 kJ/mol lower. The largest fall in a barrier was 41 kJ/mol (13%). The reaction enthalpies moved by a mean of 0.1 kJ/mol (0.04%). That leaves out 1 whose repeat hadn't ended.", "products_less_reactants": {"enthalpy_at_298_K_kJ_per_mol": {"ωB97M-V": 493.9, "PBE0-D3(BJ)": 466.4, "r²SCAN-D4": 449.4, "ωB97M(2)": 484.5}, "agreement": "The 4 values agree on its sign. They span 45 kJ/mol, or 9% of ωB97M-V's.", "its_parts_kJ_per_mol": {"ωB97M-V electronic energy": 500.9, "spin–orbit shift": -0.4, "PBE0-D3(BJ) zero-point energy": -4.9, "heating to 298 K": -1.7}, "PBE0-D3(BJ)_entropy_at_298_K_J_per_mol_K": 230, "ωB97M-V_Gibbs_energy_at_1_bar_kJ_per_mol": {"298 K": 425, "500 K": 375, "700 K": 325}, "D3(BJ)_dispersion's_part_of_PBE0's_value_kJ_per_mol": 39.5}, "the_broken_bond_in_PBE0-D3(BJ)": {"ligand": "iPr-fmd", "binds": "by 2 of its 2 possible donor atoms", "distances_Å": {"La–N": [2.512, 2.512]}, "sum_of_those_bonds'_orders": 0.9, "ligand's_intrinsic_charge_e": -0.41, "ligand's_Bader_charge_e": -0.73, "electronic_energy_to_part_the_unrelaxed_fragments_kJ_per_mol": 494, "their_relaxation_afterwards_kJ_per_mol": {"the rest": -12, "the ligand": -10}}, "ceilings_on_the_rate": {"method": "A rough ceiling, as no path was searched: the equilibrium constant, times the rate at which the two products would rejoin if every collision of hard spheres 5 Å across did so, and at most kT/h. A barrier to rejoining, a change of spin or the need to line up makes the real rate lower, perhaps by powers of ten. It's the forward rate alone, in the high-pressure limit, so a small molecule at a reactor's pressure can be far slower, and a surface far faster. The rates aren't checked against measurements, and an error of 10 kJ/mol changes one 8-fold at 300 °C. The methods share their entropies, whose error can be tenfold too, and isn't in the spread.", "200 °C": {"log10_of_the_rate_per_s": {"ωB97M-V": -32.6, "PBE0-D3(BJ)": -29.5, "r²SCAN-D4": -27.7, "ωB97M(2)": -31.5}, "spread_across_methods_in_powers_of_ten": 4.9, "in_ωB97M-V": {"set_by": "the products' parting", "ΔH_kJ_per_mol": 492, "log10_of_the_prefactor_of_exp(−ΔH/RT)_per_s": 21.7}}, "300 °C": {"log10_of_the_rate_per_s": {"ωB97M-V": -23.0, "PBE0-D3(BJ)": -20.5, "r²SCAN-D4": -18.9, "ωB97M(2)": -22.1}, "spread_across_methods_in_powers_of_ten": 4.1, "in_ωB97M-V": {"set_by": "the products' parting", "ΔH_kJ_per_mol": 490, "log10_of_the_prefactor_of_exp(−ΔH/RT)_per_s": 21.7}}, "400 °C": {"log10_of_the_rate_per_s": {"ωB97M-V": -16.2, "PBE0-D3(BJ)": -14.1, "r²SCAN-D4": -12.8, "ωB97M(2)": -15.5}, "spread_across_methods_in_powers_of_ten": 3.5, "in_ωB97M-V": {"set_by": "the products' parting", "ΔH_kJ_per_mol": 489, "log10_of_the_prefactor_of_exp(−ΔH/RT)_per_s": 21.7}}}, "species": [{"species": "La(iPr-fmd)3", "name": "tris(N,N'-diisopropylformamidinato)lanthanum", "formula": "C21H45LaN6", "spin": "singlet", "starts_relaxed": {"by the learned potential": 48, "by DFT, until clearly higher": 2}, "in_PBE0-D3(BJ)": {"bonds_to_the_centre": [{"ligand": "iPr-fmd", "count": 3, "binds": "by 2 of its 2 possible donor atoms", "distances_Å": {"La–N": [2.512, 2.512]}, "sum_of_those_bonds'_orders": 0.9, "ligand's_intrinsic_charge_e": -0.41}], "angles_degrees": {"N–La–N": [54, 103, 109, 144]}, "centre's_charge_e": {"intrinsic": 1.24, "Bader": 2.21}, "dipole_moment_D": 0.01, "highest_filled_level_eV": -5.71, "orbital_gap_eV": 5.5, "zero_point_energy_kJ_per_mol": 1694.4, "entropy_at_298_K_J_per_mol_K": 937, "strongest_harmonic_infrared_bands_[cm⁻¹,km/mol]": [[1233, 406], [1377, 432], [1632, 1643], [2964, 465], [3118, 442]], "atoms_Å": "La 0.000 0.000 0.000; C -1.886 0.491 3.851; C -2.269 -0.695 2.980; C -3.630 -0.475 2.332; N -1.262 -0.914 1.970; C -0.784 -2.126 1.790; N 0.050 -2.379 0.806; C 0.653 -3.686 0.709; C 2.119 -3.624 1.117; C 0.507 -4.226 -0.705; H -2.631 0.667 4.629; H -0.919 0.326 4.328; H -1.815 1.396 3.242; H -2.336 -1.588 3.622; H -4.404 -0.298 3.082; H -3.590 0.392 1.668; H -3.918 -1.342 1.735; H -1.085 -2.940 2.474; H 0.135 -4.374 1.396; H 2.657 -2.928 0.467; H 2.596 -4.604 1.041; H 2.219 -3.268 2.144; H 1.015 -3.566 -1.413; H -0.544 -4.286 -0.992; H 0.949 -5.220 -0.796; C -0.957 -1.558 -3.907; C -2.058 -0.926 -3.069; C -2.965 -1.995 -2.472; N -1.483 -0.115 -2.024; C -1.923 1.111 -1.846; N -1.499 1.836 -0.834; C -1.903 3.217 -0.736; C -0.739 4.135 -1.090; C -2.419 3.513 0.664; H -1.372 -2.169 -4.711; H -0.333 -2.203 -3.282; H -0.317 -0.792 -4.349; H -2.668 -0.288 -3.728; H -3.402 -2.626 -3.248; H -2.391 -2.632 -1.793; H -3.774 -1.538 -1.899; H -2.656 1.537 -2.555; H -2.719 3.406 -1.452; H 0.098 3.953 -0.411; H -1.023 5.187 -1.011; H -0.393 3.944 -2.107; H -3.262 2.867 0.912; H -1.629 3.338 1.399; H -2.739 4.553 0.755; C 1.509 3.061 2.642; C 2.417 1.908 2.244; C 2.560 0.911 3.388; N 1.899 1.251 1.069; C 2.704 1.014 0.057; N 2.290 0.320 -0.981; C 3.155 0.183 -2.128; C 2.651 1.046 -3.278; C 3.242 -1.277 -2.545; H 1.889 3.578 3.525; H 1.419 3.784 1.829; H 0.508 2.687 2.876; H 3.415 2.317 2.019; H 3.239 0.103 3.112; H 1.588 0.469 3.619; H 2.942 1.393 4.290; H 3.738 1.403 0.078; H 4.167 0.526 -1.860; H 2.622 2.098 -2.987; H 1.636 0.745 -3.551; H 3.288 0.947 -4.160; H 3.900 -1.404 -3.407; H 2.251 -1.648 -2.821; H 3.619 -1.894 -1.727"}}, {"species": "La(iPr-fmd)2", "name": "bis(N,N'-diisopropylformamidinato)lanthanum", "formula": "C14H30LaN4", "spin": "doublet", "⟨S²⟩_in_ωB97M-V": 0.751, "starts_relaxed": {"by the learned potential": 48, "by DFT, until clearly higher": 3}, "in_PBE0-D3(BJ)": {"bonds_to_the_centre": [{"ligand": "iPr-fmd", "count": 2, "binds": "by 2 of its 2 possible donor atoms", "distances_Å": {"La–N": [2.455, 2.477]}, "sum_of_those_bonds'_orders": 1.02, "ligand's_intrinsic_charge_e": -0.37}], "angles_degrees": {"N–La–N": [55, 110, 111, 137, 144]}, "centre's_charge_e": {"intrinsic": 0.73, "Bader": 1.5}, "centre's_intrinsic_spin_population": 0.97, "dipole_moment_D": 2.55, "highest_filled_level_eV": -2.81, "orbital_gap_eV": 2.1, "zero_point_energy_kJ_per_mol": 1129.5, "entropy_at_298_K_J_per_mol_K": 725, "strongest_harmonic_infrared_bands_[cm⁻¹,km/mol]": [[1231, 223], [1378, 284], [1612, 1034], [2974, 280], [3115, 213]], "atoms_Å": "La 0.000 0.000 0.000; C -1.877 3.827 -0.388; C -2.753 2.584 -0.326; C -3.339 2.264 -1.693; N -1.995 1.458 0.171; C -2.372 0.875 1.288; N -1.689 -0.142 1.775; C -2.181 -0.816 2.956; C -1.034 -1.079 3.918; C -2.886 -2.113 2.579; H -2.440 4.687 -0.757; H -1.476 4.070 0.597; H -1.033 3.661 -1.062; H -3.586 2.785 0.366; H -3.935 3.097 -2.070; H -2.538 2.069 -2.410; H -3.972 1.376 -1.646; H -3.269 1.236 1.820; H -2.911 -0.164 3.460; H -0.290 -1.730 3.451; H -1.386 -1.573 4.825; H -0.539 -0.148 4.198; H -2.195 -2.780 2.058; H -3.727 -1.916 1.912; H -3.260 -2.630 3.465; C -1.397 -0.776 -4.119; C 0.054 -0.533 -3.723; C 0.482 0.886 -4.057; N 0.249 -0.782 -2.312; C 0.704 -1.958 -1.929; N 0.802 -2.253 -0.651; C 1.340 -3.536 -0.264; C 0.356 -4.264 0.639; C 2.687 -3.366 0.424; H -1.552 -0.585 -5.183; H -2.057 -0.116 -3.551; H -1.689 -1.805 -3.906; H 0.685 -1.228 -4.298; H 0.362 1.093 -5.122; H -0.131 1.605 -3.507; H 1.525 1.053 -3.785; H 0.999 -2.705 -2.687; H 1.492 -4.146 -1.168; H 0.189 -3.691 1.555; H 0.735 -5.248 0.922; H -0.607 -4.391 0.142; H 3.400 -2.867 -0.235; H 2.578 -2.753 1.323; H 3.104 -4.331 0.720"}}, {"species": "iPr-fmd", "name": "the neutral radical of the N,N'-diisopropylformamidinato ligand", "formula": "C7H15N2", "smiles": "CC(C)[N]C=NC(C)C", "spin": "doublet", "⟨S²⟩_in_ωB97M-V": 0.785}], "run_times": ["search over shapes, conformers and spins, with the learned potential OrbMol-v2, 3 runs (24 to 73 atoms): 85 to 612 s each on 4 vCPUs (AMD EPYC, Intel Xeon).", "PBE0-D3(BJ) relaxations and vibrations, in the DFT code (73 atoms): 108 s on one H200.", "single points in four functionals, with PBE0's charges and bond orders, in the DFT code (73 atoms): 62 s on one H200.", "PBE0-D3(BJ) relaxations and vibrations, in the DFT code (49 atoms): 2,823 s on 32 vCPUs (AMD EPYC).", "single points in four functionals, with PBE0's charges and bond orders, in the DFT code (49 atoms): 912 s on 32 vCPUs (AMD EPYC).", "PBE0-D3(BJ) relaxations and vibrations, in the DFT code (24 atoms): 159 s on 8 vCPUs (AMD EPYC).", "single points in four functionals, with PBE0's charges and bond orders, in the DFT code (24 atoms): 88 s on 8 vCPUs (AMD EPYC).", "PBE0 single points without and with spin–orbit coupling, in the DFT code (73 atoms): 78 s on 32 vCPUs (AMD EPYC).", "PBE0 single points without and with spin–orbit coupling, in the DFT code (49 atoms): 563 s on 16 vCPUs (AMD EPYC).", "PBE0 single points without and with spin–orbit coupling, in the DFT code (24 atoms): 175 s on 8 vCPUs (AMD EPYC).", "PBE0-D3(BJ) single points of the two unrelaxed fragments, in the DFT code (49 atoms): 57 s on 32 vCPUs (AMD EPYC)."]}